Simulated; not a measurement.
{"material": "amorphous Zr₀.₆La₀.₄O₁.₁N₀.₄₇ on GaN", "family": "amorphous insulators on GaN and silicon carbide", "design": {"channel": "GaN", "host": "Zr", "guest": "La", "share": 0.4, "nitrogen": 0.3}, "what": "one periodic stack of amorphous Zr₀.₆La₀.₄O₁.₁N₀.₄₇ and GaN(0001), with two interfaces", "formula": "Ga120La16Zr24H18N142O48", "method": "Quenched from the melt with the learned potential PET-MAD, and partly relaxed in r²SCAN with the channel's inner planes held. The barriers use this stack's line-up, HSE06 edges for the channel, and dielectric-dependent PBE0 edges for the vibrating glass. The channel is two mirrored halves, whose backs are capped with hydrogen and face each other across a gap.", "check_against_measurements": {"summary": "Barriers for holes were compared with 18 photoemission values from three groups, mostly of simple oxides on GaN. A change of insulator within one group's values was 0.63 eV off, against 1.03 eV for predicting no change, but among the metal oxides alone it was hardly better than predicting no change. Barriers for electrons failed the same check (1.6 eV off, no better than no change), and oxynitrides, the interface's own dipole and the other properties are unchecked.", "properties": {"barrier for holes": {"bar": "missed, with an error in a change of 0.63 eV, where 0.5 was allowed and predicting no change gives 1.03", "least_change_taken_as_resolved": "0.65 eV"}}, "failed": {"barrier for electrons": "an error in a change of 1.63 eV, against a bar of 0.50 and 1.60 for predicting no change"}}, "known_limit": "Against 12 measured cases on GaN and SiC, ten of this method's conduction edges were within about 0.8 eV, as often high as low. MgO's was about 3 eV too low, and that of an oxide of Al and Ti 1.5 eV too high. So a change in the barrier for electrons between insulators was no better than predicting none.", "caveats": ["By our own rule, a cell is partly crystallised if its cations' strongest Bragg peak is over half a perfect crystal's. Glassy ones have 0.15 to 0.4 of it, and some lie between.", "The hybrid's gaps of these glasses can miss those of real films by about 2 eV either way. Silica's is 9.9 eV against a measured 8.9 (Afanas'ev and Stesmans, 2000), and MgO's barriers on GaN are 2.3 eV for holes and 0.1 for electrons, against a measured 1.2 and 2.8 (Supardan and colleagues, 2019)."], "against_photoemission": "This very pair wasn't compared. In the check's ZrO₂ on GaN, the insulator's conduction edge over the channel's valence edge is 0.32 eV below one group's measured value, and the barrier for holes is 0.75 eV above one group's measured value. Nitrogen moves the valence edge, and this design may miss by another amount.", "quench_ps": 13.8, "partly_crystallised": false, "strongest_bragg_peak_of_the_cations": 0.336, "barriers_ev": {"electrons": 0.946, "holes": -0.093}, "r2scan_gap_at_one_k_point_ev": 1.716, "largest_force_left_ev_angstrom": 0.112, "structure_from_learned_potential": {"lattice_angstrom": [[9.567, 5.524, 0.0], [-9.567, 5.524, 0.0], [0.0, 0.0, 46.95]], "sites_fractional": [["Ga", 0.0022, 0.5105, 0.6002], ["Ga", 0.185, 0.8458, 0.5993], ["Ga", 0.9966, 0.9956, 0.5963], ["Ga", 0.1729, 0.3378, 0.5969], ["Ga", 0.3404, 0.6687, 0.6017], ["Ga", 0.3353, 0.174, 0.5971], ["Ga", 0.5148, 0.5031, 0.5935], ["Ga", 0.6724, 0.8545, 0.6004], ["Ga", 0.512, 0.026, 0.5975], ["Ga", 0.6545, 0.3133, 0.5946], ["Ga", 0.8374, 0.6715, 0.5983], ["Ga", 0.8428, 0.1851, 0.5997], ["N", 0.1748, 0.6722, 0.5867], ["N", 0.3397, 0.01, 0.5831], ["N", 0.1641, 0.167, 0.584], ["N", 0.3433, 0.5056, 0.5849], ["N", 0.4995, 0.8432, 0.5874], ["N", 0.4999, 0.3324, 0.5809], ["N", 0.675, 0.6828, 0.5851], ["N", 0.8388, 0.0127, 0.5844], ["N", 0.6799, 0.1671, 0.58], ["N", 0.8272, 0.4961, 0.5865], ["N", 0.0088, 0.832, 0.5847], ["N", 0.0109, 0.3482, 0.5849], ["Ga", 0.1681, 0.6673, 0.5436], ["Ga", 0.334, 0.001, 0.542], ["Ga", 0.1663, 0.1666, 0.5422], ["Ga", 0.3339, 0.5011, 0.5425], ["Ga", 0.4998, 0.8346, 0.5438], ["Ga", 0.4993, 0.3322, 0.5405], ["Ga", 0.6689, 0.6705, 0.5425], ["Ga", 0.8335, 0.0023, 0.5428], ["Ga", 0.6683, 0.1658, 0.5403], ["Ga", 0.8328, 0.4992, 0.543], ["Ga", 0.0019, 0.8331, 0.5426], ["Ga", 0.0004, 0.3346, 0.5429], ["N", 0.0, 0.5, 0.5287], ["N", 0.1667, 0.8333, 0.5287], ["N", 0.0, 0.0, 0.5287], ["N", 0.1667, 0.3333, 0.5287], ["N", 0.3333, 0.6667, 0.5287], ["N", 0.3333, 0.1667, 0.5287], ["N", 0.5, 0.5, 0.5287], ["N", 0.6667, 0.8333, 0.5287], ["N", 0.5, 0.0, 0.5287], ["N", 0.6667, 0.3333, 0.5287], ["N", 0.8333, 0.6667, 0.5287], ["N", 0.8333, 0.1667, 0.5287], ["Ga", 0.0, 0.5, 0.487], ["Ga", 0.1667, 0.8333, 0.487], ["Ga", 0.0, 0.0, 0.487], ["Ga", 0.1667, 0.3333, 0.487], ["Ga", 0.3333, 0.6667, 0.487], ["Ga", 0.3333, 0.1667, 0.487], ["Ga", 0.5, 0.5, 0.487], ["Ga", 0.6667, 0.8333, 0.487], ["Ga", 0.5, 0.0, 0.487], ["Ga", 0.6667, 0.3333, 0.487], ["Ga", 0.8333, 0.6667, 0.487], ["Ga", 0.8333, 0.1667, 0.487], ["N", 0.1667, 0.6667, 0.4733], ["N", 0.3333, 1.0, 0.4733], ["N", 0.1667, 0.1667, 0.4733], ["N", 0.3333, 0.5, 0.4733], ["N", 0.5, 0.8333, 0.4733], ["N", 0.5, 0.3333, 0.4733], ["N", 0.6667, 0.6667, 0.4733], ["N", 0.8333, 1.0, 0.4733], ["N", 0.6667, 0.1667, 0.4733], ["N", 0.8333, 0.5, 0.4733], ["N", 0.0, 0.8333, 0.4733], ["N", 1.0, 0.3333, 0.4733], ["Ga", 0.1667, 0.6667, 0.4317], ["Ga", 0.3333, 1.0, 0.4317], ["Ga", 0.1667, 0.1667, 0.4317], ["Ga", 0.3333, 0.5, 0.4317], ["Ga", 0.5, 0.8333, 0.4317], ["Ga", 0.5, 0.3333, 0.4317], ["Ga", 0.6667, 0.6667, 0.4317], ["Ga", 0.8333, 1.0, 0.4317], ["Ga", 0.6667, 0.1667, 0.4317], ["Ga", 0.8333, 0.5, 0.4317], ["Ga", 0.0, 0.8333, 0.4317], ["Ga", 1.0, 0.3333, 0.4317], ["N", 0.0, 0.5, 0.418], ["N", 0.1667, 0.8333, 0.418], ["N", 0.0, 0.0, 0.418], ["N", 0.1667, 0.3333, 0.418], ["N", 0.3333, 0.6667, 0.418], ["N", 0.3333, 0.1667, 0.418], ["N", 0.5, 0.5, 0.418], ["N", 0.6667, 0.8333, 0.418], ["N", 0.5, 0.0, 0.418], ["N", 0.6667, 0.3333, 0.418], ["N", 0.8333, 0.6667, 0.418], ["N", 0.8333, 0.1667, 0.418], ["Ga", 0.0, 0.5, 0.3763], ["Ga", 0.1667, 0.8333, 0.3763], ["Ga", 0.0, 0.0, 0.3763], ["Ga", 0.1667, 0.3333, 0.3763], ["Ga", 0.3333, 0.6667, 0.3763], ["Ga", 0.3333, 0.1667, 0.3763], ["Ga", 0.5, 0.5, 0.3763], ["Ga", 0.6667, 0.8333, 0.3763], ["Ga", 0.5, 0.0, 0.3763], ["Ga", 0.6667, 0.3333, 0.3763], ["Ga", 0.8333, 0.6667, 0.3763], ["Ga", 0.8333, 0.1667, 0.3763], ["N", 0.1667, 0.6667, 0.3627], ["N", 0.3333, 1.0, 0.3627], ["N", 0.1667, 0.1667, 0.3627], ["N", 0.3333, 0.5, 0.3627], ["N", 0.5, 0.8333, 0.3627], ["N", 0.5, 0.3333, 0.3627], ["N", 0.6667, 0.6667, 0.3627], ["N", 0.8333, 1.0, 0.3627], ["N", 0.6667, 0.1667, 0.3627], ["N", 0.8333, 0.5, 0.3627], ["N", 0.0, 0.8333, 0.3627], ["N", 1.0, 0.3333, 0.3627], ["H", 0.3333, 1.0, 0.341], ["H", 0.1667, 0.1667, 0.341], ["H", 0.3333, 0.5, 0.341], ["H", 0.5, 0.8333, 0.341], ["H", 0.6667, 0.6667, 0.341], ["H", 0.6667, 0.1667, 0.341], ["H", 0.8333, 0.5, 0.341], ["H", 0.0, 0.8333, 0.341], ["H", 1.0, 0.3333, 0.341], ["Ga", 0.9945, 0.5107, 0.9971], ["Ga", 0.1706, 0.8377, 0.9979], ["Ga", 0.996, 0.0024, 0.9976], ["Ga", 0.1612, 0.3325, 0.9975], ["Ga", 0.3178, 0.6562, 0.0005], ["Ga", 0.3293, 0.1664, 0.9981], ["Ga", 0.4944, 0.4995, 0.0], ["Ga", 0.6684, 0.8368, 0.0004], ["Ga", 0.4984, 0.0046, 0.0009], ["Ga", 0.6613, 0.3371, 0.0011], ["Ga", 0.8346, 0.6667, 0.0105], ["Ga", 0.8316, 0.1713, 0.9986], ["N", 0.1607, 0.6697, 0.014], ["N", 0.3315, 0.0031, 0.0138], ["N", 0.1618, 0.166, 0.0122], ["N", 0.3276, 0.4962, 0.0137], ["N", 0.4952, 0.8298, 0.0119], ["N", 0.4933, 0.333, 0.0139], ["N", 0.6649, 0.668, 0.0135], ["N", 0.8323, 0.0031, 0.0134], ["N", 0.6652, 0.1707, 0.0135], ["N", 0.8285, 0.4974, 0.0161], ["N", 0.0017, 0.8382, 0.0124], ["N", 0.9986, 0.3417, 0.0115], ["Ga", 0.1653, 0.6669, 0.0551], ["Ga", 0.3331, 0.0009, 0.0551], ["Ga", 0.1667, 0.1674, 0.0543], ["Ga", 0.3317, 0.4987, 0.0552], ["Ga", 0.4987, 0.8326, 0.0548], ["Ga", 0.4986, 0.3325, 0.0552], ["Ga", 0.6636, 0.6665, 0.0565], ["Ga", 0.8341, 0.0012, 0.055], ["Ga", 0.667, 0.1671, 0.0552], ["Ga", 0.8334, 0.4967, 0.0571], ["Ga", 0.0042, 0.8377, 0.0558], ["Ga", 0.0006, 0.335, 0.0539], ["N", 0.0, 0.5, 0.069], ["N", 0.1667, 0.8333, 0.069], ["N", 0.0, 0.0, 0.069], ["N", 0.1667, 0.3333, 0.069], ["N", 0.3333, 0.6667, 0.069], ["N", 0.3333, 0.1667, 0.069], ["N", 0.5, 0.5, 0.069], ["N", 0.6667, 0.8333, 0.069], ["N", 0.5, 0.0, 0.069], ["N", 0.6667, 0.3333, 0.069], ["N", 0.8333, 0.6667, 0.069], ["N", 0.8333, 0.1667, 0.069], ["Ga", 0.0, 0.5, 0.1106], ["Ga", 0.1667, 0.8333, 0.1106], ["Ga", 0.0, 0.0, 0.1106], ["Ga", 0.1667, 0.3333, 0.1106], ["Ga", 0.3333, 0.6667, 0.1106], ["Ga", 0.3333, 0.1667, 0.1106], ["Ga", 0.5, 0.5, 0.1106], ["Ga", 0.6667, 0.8333, 0.1106], ["Ga", 0.5, 0.0, 0.1106], ["Ga", 0.6667, 0.3333, 0.1106], ["Ga", 0.8333, 0.6667, 0.1106], ["Ga", 0.8333, 0.1667, 0.1106], ["N", 0.1667, 0.6667, 0.1243], ["N", 0.3333, 1.0, 0.1243], ["N", 0.1667, 0.1667, 0.1243], ["N", 0.3333, 0.5, 0.1243], ["N", 0.5, 0.8333, 0.1243], ["N", 0.5, 0.3333, 0.1243], ["N", 0.6667, 0.6667, 0.1243], ["N", 0.8333, 1.0, 0.1243], ["N", 0.6667, 0.1667, 0.1243], ["N", 0.8333, 0.5, 0.1243], ["N", 0.0, 0.8333, 0.1243], ["N", 1.0, 0.3333, 0.1243], ["Ga", 0.1667, 0.6667, 0.166], ["Ga", 0.3333, 1.0, 0.166], ["Ga", 0.1667, 0.1667, 0.166], ["Ga", 0.3333, 0.5, 0.166], ["Ga", 0.5, 0.8333, 0.166], ["Ga", 0.5, 0.3333, 0.166], ["Ga", 0.6667, 0.6667, 0.166], ["Ga", 0.8333, 1.0, 0.166], ["Ga", 0.6667, 0.1667, 0.166], ["Ga", 0.8333, 0.5, 0.166], ["Ga", 0.0, 0.8333, 0.166], ["Ga", 1.0, 0.3333, 0.166], ["N", 0.0, 0.5, 0.1796], ["N", 0.1667, 0.8333, 0.1796], ["N", 0.0, 0.0, 0.1796], ["N", 0.1667, 0.3333, 0.1796], ["N", 0.3333, 0.6667, 0.1796], ["N", 0.3333, 0.1667, 0.1796], ["N", 0.5, 0.5, 0.1796], ["N", 0.6667, 0.8333, 0.1796], ["N", 0.5, 0.0, 0.1796], ["N", 0.6667, 0.3333, 0.1796], ["N", 0.8333, 0.6667, 0.1796], ["N", 0.8333, 0.1667, 0.1796], ["Ga", 0.0, 0.5, 0.2213], ["Ga", 0.1667, 0.8333, 0.2213], ["Ga", 0.0, 0.0, 0.2213], ["Ga", 0.1667, 0.3333, 0.2213], ["Ga", 0.3333, 0.6667, 0.2213], ["Ga", 0.3333, 0.1667, 0.2213], ["Ga", 0.5, 0.5, 0.2213], ["Ga", 0.6667, 0.8333, 0.2213], ["Ga", 0.5, 0.0, 0.2213], ["Ga", 0.6667, 0.3333, 0.2213], ["Ga", 0.8333, 0.6667, 0.2213], ["Ga", 0.8333, 0.1667, 0.2213], ["N", 0.1667, 0.6667, 0.2349], ["N", 0.3333, 1.0, 0.2349], ["N", 0.1667, 0.1667, 0.2349], ["N", 0.3333, 0.5, 0.2349], ["N", 0.5, 0.8333, 0.2349], ["N", 0.5, 0.3333, 0.2349], ["N", 0.6667, 0.6667, 0.2349], ["N", 0.8333, 1.0, 0.2349], ["N", 0.6667, 0.1667, 0.2349], ["N", 0.8333, 0.5, 0.2349], ["N", 0.0, 0.8333, 0.2349], ["N", 1.0, 0.3333, 0.2349], ["H", 0.3333, 1.0, 0.2566], ["H", 0.1667, 0.1667, 0.2566], ["H", 0.3333, 0.5, 0.2566], ["H", 0.5, 0.8333, 0.2566], ["H", 0.6667, 0.6667, 0.2566], ["H", 0.6667, 0.1667, 0.2566], ["H", 0.8333, 0.5, 0.2566], ["H", 0.0, 0.8333, 0.2566], ["H", 1.0, 0.3333, 0.2566], ["O", 0.2833, 0.4246, 0.794], ["O", 0.0432, 0.1741, 0.7929], ["N", 0.6898, 0.9014, 0.6409], ["Zr", 0.7808, 0.7937, 0.6601], ["O", 0.8286, 0.8577, 0.8696], ["O", 0.7076, 0.3301, 0.7838], ["N", 0.5692, 0.1928, 0.6285], ["N", 0.2893, 0.6353, 0.96], ["N", 0.8487, 0.2473, 0.6388], ["O", 0.6609, 0.4989, 0.9104], ["Zr", 0.5703, 0.9015, 0.8178], ["Zr", 0.3417, 0.2327, 0.7144], ["O", 0.5247, 0.0003, 0.6765], ["O", 0.933, 0.1601, 0.6832], ["Zr", 0.7224, 0.7397, 0.8333], ["O", 0.9811, 0.996, 0.9575], ["La", 0.7131, 0.4224, 0.656], ["La", 0.0503, 0.3984, 0.6642], ["O", 0.2487, 0.8873, 0.6382], ["Zr", 0.657, 0.9054, 0.7548], ["O", 0.2659, 0.045, 0.69], ["O", 0.0638, 0.4978, 0.7593], ["La", 0.089, 0.7595, 0.6725], ["N", 0.6308, 0.5288, 0.8231], ["Zr", 0.418, 0.0876, 0.6586], ["Zr", 0.407, 0.4889, 0.6553], ["N", 0.7376, 0.0675, 0.8395], ["O", 0.3536, 0.7637, 0.8021], ["N", 0.1104, 0.4999, 0.9078], ["Zr", 0.2706, 0.4827, 0.928], ["O", 0.1927, 0.8548, 0.9588], ["N", 0.2417, 0.9635, 0.8077], ["La", 0.0299, 0.94, 0.7896], ["O", 0.5026, 0.5095, 0.9608], ["O", 0.8201, 0.3147, 0.8827], ["Zr", 0.7307, 0.0715, 0.6636], ["O", 0.5398, 0.7411, 0.8489], ["O", 0.0488, 0.0632, 0.8435], ["N", 0.4743, 0.734, 0.744], ["Zr", 0.3643, 0.0184, 0.9301], ["O", 0.5779, 0.2333, 0.8433], ["La", 0.8268, 0.3429, 0.9331], ["O", 0.1883, 0.3414, 0.6374], ["Zr", 0.4666, 0.8023, 0.947], ["O", 0.6951, 0.9485, 0.7079], ["Zr", 0.1721, 0.2726, 0.8255], ["Zr", 0.8984, 0.0811, 0.8655], ["La", 0.4532, 0.1905, 0.801], ["O", 0.6071, 0.0232, 0.7819], ["N", 0.6651, 0.8077, 0.7961], ["Zr", 0.6267, 0.1429, 0.8747], ["O", 0.8313, 0.5516, 0.7026], ["N", 0.5253, 0.1908, 0.9066], ["La", 0.0409, 0.8618, 0.8708], ["O", 0.2152, 0.697, 0.7012], ["O", 0.8987, 0.4548, 0.8276], ["Zr", 0.4945, 0.3517, 0.9375], ["O", 0.4474, 0.9302, 0.8533], ["O", 0.9816, 0.7111, 0.9104], ["O", 0.9648, 0.9488, 0.6349], ["N", 0.3276, 0.337, 0.9106], ["N", 0.9067, 0.7468, 0.8189], ["La", 0.8437, 0.2387, 0.8026], ["La", 0.6847, 0.3598, 0.7367], ["La", 0.8034, 0.6515, 0.9412], ["O", 0.1171, 0.6831, 0.8564], ["Zr", 0.1669, 0.1549, 0.9308], ["O", 0.5397, 0.4646, 0.6319], ["O", 0.3451, 0.2645, 0.8343], ["O", 0.3094, 0.1712, 0.6361], ["O", 0.6671, 0.3764, 0.9624], ["O", 0.8705, 0.148, 0.7487], ["La", 0.2213, 0.7147, 0.7539], ["O", 0.5808, 0.6461, 0.6761], ["La", 0.1277, 0.3316, 0.7551], ["O", 0.349, 0.6289, 0.642], ["La", 0.4626, 0.7745, 0.6922], ["N", 0.6728, 0.9884, 0.9002], ["O", 0.4913, 0.9911, 0.9614], ["Zr", 0.2639, 0.8224, 0.8299], ["N", 0.0385, 0.3086, 0.849], ["Zr", 0.4992, 0.8153, 0.885], ["O", 0.8267, 0.6619, 0.6389], ["O", 0.9815, 0.1142, 0.9065], ["La", 0.5118, 0.3779, 0.8684], ["La", 0.1181, 0.1133, 0.6636], ["O", 0.1653, 0.3207, 0.9575], ["O", 0.5314, 0.2732, 0.6881], ["Zr", 0.8161, 0.0157, 0.9358], ["Zr", 0.0109, 0.4612, 0.866], ["O", 0.0074, 0.5528, 0.6405], ["O", 0.8338, 0.8724, 0.7487], ["N", 0.3547, 0.8358, 0.9136], ["N", 0.1311, 0.1553, 0.7254], ["Zr", 0.9187, 0.0409, 0.7191], ["O", 0.0488, 0.791, 0.7488], ["N", 0.9194, 0.8619, 0.6934], ["N", 0.4569, 0.3052, 0.7504], ["N", 0.3329, 0.1665, 0.9573], ["Zr", 0.1301, 0.6795, 0.932], ["Zr", 0.8721, 0.7237, 0.7294], ["O", 0.3181, 0.3806, 0.6908], ["O", 0.4635, 0.6639, 0.9138], ["O", 0.1975, 0.0156, 0.9071], ["O", 0.6716, 0.8355, 0.9596], ["Zr", 0.8031, 0.5395, 0.8048], ["La", 0.5084, 0.5631, 0.7764], ["N", 0.9644, 0.56, 0.9597], ["O", 0.7432, 0.5751, 0.7605], ["N", 0.8246, 0.1648, 0.9586]]}, "structure_after_r2scan": {"lattice_angstrom": [[9.567, 5.524, 0.0], [-9.567, 5.524, 0.0], [0.0, 0.0, 46.95]], "sites_fractional": [["Ga", 0.0024, 0.5074, 0.6003], ["Ga", 0.1841, 0.8424, 0.599], ["Ga", 0.9951, 0.9915, 0.5967], ["Ga", 0.171, 0.334, 0.5972], ["Ga", 0.3411, 0.6651, 0.602], ["Ga", 0.3351, 0.171, 0.5975], ["Ga", 0.5136, 0.4999, 0.5937], ["Ga", 0.6717, 0.85, 0.6006], ["Ga", 0.5115, 0.0228, 0.5976], ["Ga", 0.653, 0.3101, 0.5945], ["Ga", 0.8369, 0.6669, 0.5982], ["Ga", 0.8408, 0.1811, 0.6001], ["N", 0.175, 0.6692, 0.5865], ["N", 0.3393, 0.0075, 0.5831], ["N", 0.163, 0.1635, 0.5842], ["N", 0.3421, 0.5019, 0.5848], ["N", 0.4993, 0.8403, 0.5873], ["N", 0.4989, 0.3295, 0.5808], ["N", 0.6748, 0.6791, 0.585], ["N", 0.8378, 0.0092, 0.5846], ["N", 0.6793, 0.1646, 0.5799], ["N", 0.8271, 0.4926, 0.5861], ["N", 0.0079, 0.8288, 0.5845], ["N", 0.0095, 0.3447, 0.585], ["Ga", 0.1683, 0.667, 0.5438], ["Ga", 0.3341, 0.001, 0.5421], ["Ga", 0.1661, 0.1662, 0.5425], ["Ga", 0.3338, 0.5007, 0.5427], ["Ga", 0.4997, 0.8344, 0.544], ["Ga", 0.4991, 0.3319, 0.5406], ["Ga", 0.6689, 0.6703, 0.5427], ["Ga", 0.8334, 0.0021, 0.5431], ["Ga", 0.6683, 0.1656, 0.5404], ["Ga", 0.8327, 0.4987, 0.5431], ["Ga", 0.0018, 0.8328, 0.5427], ["Ga", 0.0003, 0.3344, 0.5432], ["N", 0.0, 0.5, 0.5287], ["N", 0.1667, 0.8333, 0.5287], ["N", 0.0, 0.0, 0.5287], ["N", 0.1667, 0.3333, 0.5287], ["N", 0.3333, 0.6667, 0.5287], ["N", 0.3333, 0.1667, 0.5287], ["N", 0.5, 0.5, 0.5287], ["N", 0.6667, 0.8333, 0.5287], ["N", 0.5, 0.0, 0.5287], ["N", 0.6667, 0.3333, 0.5287], ["N", 0.8333, 0.6667, 0.5287], ["N", 0.8333, 0.1667, 0.5287], ["Ga", 0.0, 0.5, 0.487], ["Ga", 0.1667, 0.8333, 0.487], ["Ga", 0.0, 0.0, 0.487], ["Ga", 0.1667, 0.3333, 0.487], ["Ga", 0.3333, 0.6667, 0.487], ["Ga", 0.3333, 0.1667, 0.487], ["Ga", 0.5, 0.5, 0.487], ["Ga", 0.6667, 0.8333, 0.487], ["Ga", 0.5, 0.0, 0.487], ["Ga", 0.6667, 0.3333, 0.487], ["Ga", 0.8333, 0.6667, 0.487], ["Ga", 0.8333, 0.1667, 0.487], ["N", 0.1667, 0.6667, 0.4733], ["N", 0.3333, 1.0, 0.4733], ["N", 0.1667, 0.1667, 0.4733], ["N", 0.3333, 0.5, 0.4733], ["N", 0.5, 0.8333, 0.4733], ["N", 0.5, 0.3333, 0.4733], ["N", 0.6667, 0.6667, 0.4733], ["N", 0.8333, 1.0, 0.4733], ["N", 0.6667, 0.1667, 0.4733], ["N", 0.8333, 0.5, 0.4733], ["N", 0.0, 0.8333, 0.4733], ["N", 1.0, 0.3333, 0.4733], ["Ga", 0.1667, 0.6667, 0.4317], ["Ga", 0.3333, 1.0, 0.4317], ["Ga", 0.1667, 0.1667, 0.4317], ["Ga", 0.3333, 0.5, 0.4317], ["Ga", 0.5, 0.8333, 0.4317], ["Ga", 0.5, 0.3333, 0.4317], ["Ga", 0.6667, 0.6667, 0.4317], ["Ga", 0.8333, 1.0, 0.4317], ["Ga", 0.6667, 0.1667, 0.4317], ["Ga", 0.8333, 0.5, 0.4317], ["Ga", 0.0, 0.8333, 0.4317], ["Ga", 1.0, 0.3333, 0.4317], ["N", 0.0, 0.5, 0.418], ["N", 0.1667, 0.8333, 0.418], ["N", 0.0, 0.0, 0.418], ["N", 0.1667, 0.3333, 0.418], ["N", 0.3333, 0.6667, 0.418], ["N", 0.3333, 0.1667, 0.418], ["N", 0.5, 0.5, 0.418], ["N", 0.6667, 0.8333, 0.418], ["N", 0.5, 0.0, 0.418], ["N", 0.6667, 0.3333, 0.418], ["N", 0.8333, 0.6667, 0.418], ["N", 0.8333, 0.1667, 0.418], ["Ga", 0.0, 0.5, 0.3763], ["Ga", 0.1667, 0.8333, 0.3763], ["Ga", 0.0, 0.0, 0.3763], ["Ga", 0.1667, 0.3333, 0.3763], ["Ga", 0.3333, 0.6667, 0.3763], ["Ga", 0.3333, 0.1667, 0.3763], ["Ga", 0.5, 0.5, 0.3763], ["Ga", 0.6667, 0.8333, 0.3763], ["Ga", 0.5, 0.0, 0.3763], ["Ga", 0.6667, 0.3333, 0.3763], ["Ga", 0.8333, 0.6667, 0.3763], ["Ga", 0.8333, 0.1667, 0.3763], ["N", 0.1667, 0.6667, 0.3627], ["N", 0.3333, 1.0, 0.3627], ["N", 0.1667, 0.1667, 0.3627], ["N", 0.3333, 0.5, 0.3627], ["N", 0.5, 0.8333, 0.3627], ["N", 0.5, 0.3333, 0.3627], ["N", 0.6667, 0.6667, 0.3627], ["N", 0.8333, 1.0, 0.3627], ["N", 0.6667, 0.1667, 0.3627], ["N", 0.8333, 0.5, 0.3627], ["N", 0.0, 0.8333, 0.3627], ["N", 1.0, 0.3333, 0.3627], ["H", 0.3333, 1.0, 0.341], ["H", 0.1667, 0.1667, 0.341], ["H", 0.3333, 0.5, 0.341], ["H", 0.5, 0.8333, 0.341], ["H", 0.6667, 0.6667, 0.341], ["H", 0.6667, 0.1667, 0.341], ["H", 0.8333, 0.5, 0.341], ["H", 0.0, 0.8333, 0.341], ["H", 1.0, 0.3333, 0.341], ["Ga", 0.9929, 0.5073, 0.9969], ["Ga", 0.1698, 0.834, 0.9976], ["Ga", 0.995, 0.9992, 0.9978], ["Ga", 0.1609, 0.3292, 0.9976], ["Ga", 0.3163, 0.6524, 0.0001], ["Ga", 0.3282, 0.1625, 0.9976], ["Ga", 0.4947, 0.4965, 0.9999], ["Ga", 0.6672, 0.8333, 0.0004], ["Ga", 0.497, 1.0, 0.0004], ["Ga", 0.6598, 0.333, 0.001], ["Ga", 0.8354, 0.6635, 0.0097], ["Ga", 0.8307, 0.1684, 0.9983], ["N", 0.1597, 0.6667, 0.014], ["N", 0.3309, 0.9996, 0.0136], ["N", 0.1611, 0.163, 0.0124], ["N", 0.3278, 0.4933, 0.0136], ["N", 0.4945, 0.8263, 0.0122], ["N", 0.4922, 0.3298, 0.014], ["N", 0.6658, 0.6655, 0.0136], ["N", 0.8312, 0.0002, 0.0134], ["N", 0.6635, 0.1667, 0.0135], ["N", 0.8268, 0.4938, 0.0161], ["N", 0.0017, 0.8354, 0.0126], ["N", 0.9984, 0.3387, 0.0116], ["Ga", 0.1653, 0.6667, 0.0549], ["Ga", 0.3331, 0.0007, 0.0548], ["Ga", 0.1668, 0.1672, 0.0541], ["Ga", 0.3317, 0.4984, 0.055], ["Ga", 0.4984, 0.8323, 0.0546], ["Ga", 0.4983, 0.3321, 0.055], ["Ga", 0.6641, 0.6664, 0.0561], ["Ga", 0.8339, 0.0011, 0.0548], ["Ga", 0.6667, 0.1665, 0.0549], ["Ga", 0.8332, 0.4965, 0.0569], ["Ga", 0.004, 0.8373, 0.0555], ["Ga", 0.0005, 0.3347, 0.0537], ["N", 0.0, 0.5, 0.069], ["N", 0.1667, 0.8333, 0.069], ["N", 0.0, 0.0, 0.069], ["N", 0.1667, 0.3333, 0.069], ["N", 0.3333, 0.6667, 0.069], ["N", 0.3333, 0.1667, 0.069], ["N", 0.5, 0.5, 0.069], ["N", 0.6667, 0.8333, 0.069], ["N", 0.5, 0.0, 0.069], ["N", 0.6667, 0.3333, 0.069], ["N", 0.8333, 0.6667, 0.069], ["N", 0.8333, 0.1667, 0.069], ["Ga", 0.0, 0.5, 0.1106], ["Ga", 0.1667, 0.8333, 0.1106], ["Ga", 0.0, 0.0, 0.1106], ["Ga", 0.1667, 0.3333, 0.1106], ["Ga", 0.3333, 0.6667, 0.1106], ["Ga", 0.3333, 0.1667, 0.1106], ["Ga", 0.5, 0.5, 0.1106], ["Ga", 0.6667, 0.8333, 0.1106], ["Ga", 0.5, 0.0, 0.1106], ["Ga", 0.6667, 0.3333, 0.1106], ["Ga", 0.8333, 0.6667, 0.1106], ["Ga", 0.8333, 0.1667, 0.1106], ["N", 0.1667, 0.6667, 0.1243], ["N", 0.3333, 1.0, 0.1243], ["N", 0.1667, 0.1667, 0.1243], ["N", 0.3333, 0.5, 0.1243], ["N", 0.5, 0.8333, 0.1243], ["N", 0.5, 0.3333, 0.1243], ["N", 0.6667, 0.6667, 0.1243], ["N", 0.8333, 1.0, 0.1243], ["N", 0.6667, 0.1667, 0.1243], ["N", 0.8333, 0.5, 0.1243], ["N", 0.0, 0.8333, 0.1243], ["N", 1.0, 0.3333, 0.1243], ["Ga", 0.1667, 0.6667, 0.166], ["Ga", 0.3333, 1.0, 0.166], ["Ga", 0.1667, 0.1667, 0.166], ["Ga", 0.3333, 0.5, 0.166], ["Ga", 0.5, 0.8333, 0.166], ["Ga", 0.5, 0.3333, 0.166], ["Ga", 0.6667, 0.6667, 0.166], ["Ga", 0.8333, 1.0, 0.166], ["Ga", 0.6667, 0.1667, 0.166], ["Ga", 0.8333, 0.5, 0.166], ["Ga", 0.0, 0.8333, 0.166], ["Ga", 1.0, 0.3333, 0.166], ["N", 0.0, 0.5, 0.1796], ["N", 0.1667, 0.8333, 0.1796], ["N", 0.0, 0.0, 0.1796], ["N", 0.1667, 0.3333, 0.1796], ["N", 0.3333, 0.6667, 0.1796], ["N", 0.3333, 0.1667, 0.1796], ["N", 0.5, 0.5, 0.1796], ["N", 0.6667, 0.8333, 0.1796], ["N", 0.5, 0.0, 0.1796], ["N", 0.6667, 0.3333, 0.1796], ["N", 0.8333, 0.6667, 0.1796], ["N", 0.8333, 0.1667, 0.1796], ["Ga", 0.0, 0.5, 0.2213], ["Ga", 0.1667, 0.8333, 0.2213], ["Ga", 0.0, 0.0, 0.2213], ["Ga", 0.1667, 0.3333, 0.2213], ["Ga", 0.3333, 0.6667, 0.2213], ["Ga", 0.3333, 0.1667, 0.2213], ["Ga", 0.5, 0.5, 0.2213], ["Ga", 0.6667, 0.8333, 0.2213], ["Ga", 0.5, 0.0, 0.2213], ["Ga", 0.6667, 0.3333, 0.2213], ["Ga", 0.8333, 0.6667, 0.2213], ["Ga", 0.8333, 0.1667, 0.2213], ["N", 0.1667, 0.6667, 0.2349], ["N", 0.3333, 1.0, 0.2349], ["N", 0.1667, 0.1667, 0.2349], ["N", 0.3333, 0.5, 0.2349], ["N", 0.5, 0.8333, 0.2349], ["N", 0.5, 0.3333, 0.2349], ["N", 0.6667, 0.6667, 0.2349], ["N", 0.8333, 1.0, 0.2349], ["N", 0.6667, 0.1667, 0.2349], ["N", 0.8333, 0.5, 0.2349], ["N", 0.0, 0.8333, 0.2349], ["N", 1.0, 0.3333, 0.2349], ["H", 0.3333, 1.0, 0.2566], ["H", 0.1667, 0.1667, 0.2566], ["H", 0.3333, 0.5, 0.2566], ["H", 0.5, 0.8333, 0.2566], ["H", 0.6667, 0.6667, 0.2566], ["H", 0.6667, 0.1667, 0.2566], ["H", 0.8333, 0.5, 0.2566], ["H", 0.0, 0.8333, 0.2566], ["H", 1.0, 0.3333, 0.2566], ["O", 0.2715, 0.4027, 0.7936], ["O", 0.032, 0.152, 0.793], ["N", 0.6845, 0.8871, 0.6411], ["Zr", 0.7757, 0.7786, 0.66], ["O", 0.8226, 0.8384, 0.8697], ["O", 0.6983, 0.3094, 0.7837], ["N", 0.5662, 0.1863, 0.628], ["N", 0.2866, 0.6278, 0.96], ["N", 0.8446, 0.2338, 0.6394], ["O", 0.6535, 0.4853, 0.9098], ["Zr", 0.5611, 0.8796, 0.8176], ["Zr", 0.333, 0.2133, 0.7148], ["O", 0.5213, 0.9886, 0.6753], ["O", 0.9293, 0.147, 0.684], ["Zr", 0.7156, 0.7201, 0.833], ["O", 0.978, 0.9898, 0.9581], ["La", 0.7123, 0.4132, 0.6567], ["La", 0.0438, 0.387, 0.6655], ["O", 0.2464, 0.8819, 0.6375], ["Zr", 0.6529, 0.8876, 0.7551], ["O", 0.2616, 0.0282, 0.6894], ["O", 0.0615, 0.4819, 0.7556], ["La", 0.091, 0.7534, 0.673], ["N", 0.6214, 0.5098, 0.8225], ["Zr", 0.4156, 0.0788, 0.6583], ["Zr", 0.4022, 0.4738, 0.6555], ["N", 0.7274, 0.0448, 0.8401], ["O", 0.3448, 0.7398, 0.8021], ["N", 0.1025, 0.4882, 0.908], ["Zr", 0.2639, 0.4725, 0.9279], ["O", 0.1897, 0.8455, 0.9587], ["N", 0.2325, 0.9416, 0.8073], ["La", 0.0219, 0.9205, 0.789], ["O", 0.5072, 0.5044, 0.9609], ["O", 0.8131, 0.2942, 0.8826], ["Zr", 0.7276, 0.0563, 0.6642], ["O", 0.5315, 0.7208, 0.8488], ["O", 0.0388, 0.045, 0.8432], ["N", 0.4712, 0.7179, 0.7435], ["Zr", 0.3593, 0.0085, 0.9298], ["O", 0.5709, 0.2165, 0.8436], ["La", 0.8188, 0.3354, 0.9325], ["O", 0.1828, 0.3345, 0.6375], ["Zr", 0.4633, 0.7933, 0.9462], ["O", 0.6914, 0.9325, 0.7068], ["Zr", 0.1622, 0.2515, 0.8253], ["Zr", 0.8901, 0.0636, 0.8658], ["La", 0.4449, 0.1704, 0.8011], ["O", 0.5992, 0.0027, 0.7822], ["N", 0.6597, 0.7895, 0.7958], ["Zr", 0.6179, 0.1262, 0.8749], ["O", 0.8246, 0.5306, 0.7017], ["N", 0.5229, 0.1809, 0.9069], ["La", 0.0366, 0.8489, 0.8696], ["O", 0.2168, 0.6869, 0.7], ["O", 0.8894, 0.4349, 0.8275], ["Zr", 0.4896, 0.3421, 0.9376], ["O", 0.4384, 0.9118, 0.853], ["O", 0.9753, 0.6992, 0.9098], ["O", 0.961, 0.94, 0.6349], ["N", 0.3219, 0.3269, 0.911], ["N", 0.8985, 0.7268, 0.8185], ["La", 0.8326, 0.2164, 0.8032], ["La", 0.6744, 0.3417, 0.7367], ["La", 0.7941, 0.6469, 0.9392], ["O", 0.1083, 0.6641, 0.856], ["Zr", 0.161, 0.1438, 0.9305], ["O", 0.5375, 0.4581, 0.6315], ["O", 0.336, 0.2446, 0.8342], ["O", 0.3094, 0.1693, 0.6365], ["O", 0.6608, 0.3638, 0.9625], ["O", 0.861, 0.1209, 0.7491], ["La", 0.2206, 0.6988, 0.7534], ["O", 0.5777, 0.6278, 0.6765], ["La", 0.1144, 0.3081, 0.755], ["O", 0.3538, 0.6208, 0.6416], ["La", 0.4606, 0.7603, 0.6913], ["N", 0.6663, 0.9711, 0.9012], ["O", 0.4868, 0.9807, 0.9612], ["Zr", 0.2559, 0.8012, 0.8297], ["N", 0.029, 0.2882, 0.849], ["Zr", 0.4943, 0.8016, 0.8845], ["O", 0.8261, 0.6523, 0.6384], ["O", 0.9756, 0.1009, 0.9068], ["La", 0.5015, 0.3597, 0.8682], ["La", 0.1145, 0.1037, 0.664], ["O", 0.1642, 0.3135, 0.958], ["O", 0.5279, 0.2597, 0.6881], ["Zr", 0.8125, 0.0095, 0.9364], ["Zr", 0.0017, 0.4426, 0.8657], ["O", 0.0067, 0.5417, 0.6404], ["O", 0.8269, 0.849, 0.7482], ["N", 0.3502, 0.8258, 0.9132], ["N", 0.1236, 0.1344, 0.725], ["Zr", 0.9121, 0.019, 0.719], ["O", 0.0447, 0.7724, 0.7473], ["N", 0.9156, 0.8444, 0.6929], ["N", 0.4451, 0.2844, 0.7509], ["N", 0.3294, 0.1573, 0.9572], ["Zr", 0.1233, 0.6698, 0.9315], ["Zr", 0.866, 0.7025, 0.7291], ["O", 0.312, 0.3622, 0.6906], ["O", 0.4568, 0.652, 0.9137], ["O", 0.1927, 0.0056, 0.9072], ["O", 0.6691, 0.8291, 0.9599], ["Zr", 0.7931, 0.5185, 0.8045], ["La", 0.4956, 0.5411, 0.7762], ["N", 0.9596, 0.5545, 0.9599], ["O", 0.7375, 0.5558, 0.76], ["N", 0.8223, 0.1613, 0.9586]]}, "definitions": "The barrier for holes is the channel's valence edge less the insulator's, and that for electrons is the insulator's conduction edge less the channel's. By our own rule, the glass's valence edge passes over one filled level for every 20 anions, which in oxides usually puts it 0.2 to 0.7 eV under the highest, and with nitrogen can put it further. Its conduction edge passes over up to as many empty levels that are spread over fewer than ten atoms.", "run_times": ["r²SCAN and HSE06 on the channel's crystal (4 atoms): 11 s on 16 vCPUs (Intel Xeon).", "melt, quench and vibrations of the glass with PET-MAD, 6 runs (98 atoms): 1,452 to 1,570 s each on 4 vCPUs (AMD EPYC).", "r²SCAN relaxation of the glass in the DFT code, 6 runs (98 atoms): 128 to 1,403 s each on 16 vCPUs (AMD EPYC, Intel Xeon).", "levels of the glass in the DFT code, once with HSE06 and twice with dielectric-dependent PBE0, 6 runs (98 atoms): 231 to 624 s each on 16 vCPUs (AMD EPYC, Intel Xeon).", "melt and quench of the insulator on the channel with PET-MAD, 10 runs (278 atoms): 641 to 1,676 s each on 16 vCPUs (AMD EPYC, Intel Xeon).", "r²SCAN relaxation of the stack in the DFT code, 10 runs (368 atoms): 458 to 799 s each on 16 vCPUs (AMD EPYC, Intel Xeon)."]}